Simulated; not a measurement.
{"formula": "Ba3MnS5", "space_group": "I4/mcm", "property": "lattice thermal conductivity", "of": {"temperature_K": 600}, "method": {"name": "the phonons' Boltzmann equation with three-phonon, four-phonon and isotope scattering but none by spins, and wave-like tunnelling between branches, on forces from r²SCAN+rVV10", "program": "The DFT code, phono3py 4.13 and FourPhonon 1.3, with our own scripts for the force constants", "known_error": "In our tests near 300 K, some in PBEsol, crystals that were too anharmonic for this method or had imaginary modes came out at 0.3 to 4 times the measured value."}, "notes": ["The crystal is taken as perfectly ordered, and any mixing of its elements on one kind of site, as in a solid solution, would usually lower the conductivity, and greatly if their masses differ widely.", "The forces are those of the antiferromagnetic state that was calculated, at 0 K. Heat that the spins carry is left out, and so is their scattering of phonons. That scattering would lower the lattice's part, above all where the spins are disordered. In our test at 300 K, MnF₂, MnO and MnTe, and NiO and Fe₂O₃ with a U, came out at 0.7 to 1.4 times their measured conductivities, but Cr₂O₃ at 3.4 times.", "An element's sites are numbered in the order in which the structure lists them.", "Wavevectors q are in the reciprocal axes of the conventional cell.", "The remaining notes are on the crystal's structure and ground state.", "Without a U, the gap in r²SCAN+rVV10 of a compound with moments on an open d shell can be several times too narrow.", "r²SCAN+rVV10 can choose the wrong magnetic order, or give one to a crystal that really has none."], "caution": "Some of these results are doubtful; see the notes after them.", "values": {"conductivity_W_per_m_K": null}, "structure": {"cell": {"a": 8.316, "c": 13.889}, "sites": [["Ba", "4a", 0, 0, 0.25], ["Ba", "8h", 0.1626, 0.6626, 0], ["Mn", "4b", 0, 0.5, 0.25], ["S", "4c", 0, 0, 0], ["S", "16l", 0.1412, 0.6412, 0.3505]], "relaxed_in": "r²SCAN+rVV10", "starting_structure": "a calculated one from the Open Quantum Materials Database"}, "ground_state": {"method": "r²SCAN+rVV10", "program": "dft", "energy_above_hull_meV_per_atom": 51, "magnetic_order": "antiferromagnetic"}, "notes_on_the_results": {"notes": ["The conductivity isn't settled, since in displacements as large as thermal motion's at 600 K the cubic forces are 30.1% of the harmonic ones, and we trust force constants of the lattice at rest only up to 30%. The fitted force constants give no imaginary phonon.", "Its phonons' widths are on average 15.2% of their frequencies, counting none as over 100%, where we trust this perturbation theory only up to 8%. Without four-phonon scattering, whose calculated rates are unsure once they are so high, the mean width would be 8.8%. The solution itself came to 0.48 W/(m K), as a mean over directions. That and the figures below may be far off, and count as no values. In our tests, crystals that were too anharmonic mostly came out at 0.4 to 0.9 times their measured conductivities, but CuI at 4 times. The force constants were fitted to the forces in 66 randomly displaced supercells, without the long-range forces of Born charges, which couldn't be calculated.", "By direction, the solution came to 0.47 W/(m K) in the plane of a and b, and 0.49 along c.", "The heat capacity is 1.52 MJ/(m³ K). In displacements as large as classical thermal motion's, the cubic forces are 30% of the harmonic ones. The strongest bonds set that figure, which says little of a loosely held atom. Over all the modes, most of which carry little heat, the phonons' widths are on average 15.2% of their frequencies, and would be 8.8% without four-phonon scattering. Four-phonon collisions make 21% of the scattering of those that carry the heat.", "Half of the heat is carried by phonons below 31 cm⁻¹, and nine tenths below 123, in a spectrum that reaches 452 and whose widest gap runs from 236 to 347. Half is carried by free paths of over 6.2 nm, in modes that hold 0.53% of the heat capacity. Half is carried by phonons that are faster than 2.2 km/s, and half by those that live longer than 2.9 ps. These medians follow whichever modes still carry the heat, so more scattering can raise them.", "By frequency, in steps of 20 cm⁻¹ from zero, the shares of the heat are 22, 42, 8, 7, 7, 3, 3, 1, 1 and 1%, with 4% above 200. By branch, counted from the lowest at each wavevector, the first 6 carry 26, 25, 20, 1, 0 and 0%, and the other 48 together 28%.", "These are the 8 modes with the largest shares of the heat on this mesh of 490 wavevectors, each with its number of equivalent wavevectors, its frequency, speed and lifetime, and their joint share: branch 3 at q = (1/7, 0, 0), ×4, 23 cm⁻¹, 3.8 km/s, 6.9 ps, 5.2%; branch 1 at q = (1/7, 0, 0), ×4, 14 cm⁻¹, 2.5 km/s, 16 ps, 4.9%; branch 3 at q = (1/7, 0, 1/5), ×8, 31 cm⁻¹, 3.9 km/s, 3.7 ps, 4.7%; branch 2 at q = (1/7, 0, 1/5), ×8, 19 cm⁻¹, 2.5 km/s, 8.4 ps, 4.2%; branch 2 at q = (1/7, 0, 0), ×4, 14 cm⁻¹, 2.5 km/s, 10 ps, 3.3%; branch 3 at q = (1/7, 1/7, 0), ×4, 33 cm⁻¹, 3.8 km/s, 4.9 ps, 3.0%; branch 3 at q = (0, 0, 1/5), ×2, 20 cm⁻¹, 4.0 km/s, 8.9 ps, 2.8%; branch 1 at q = (1/7, 1/7, 1/5), ×8, 20 cm⁻¹, 2.2 km/s, 5.6 ps, 2.0%. The modes nearest Γ also stand for the longer waves that the mesh misses, so their shares, and those of the lowest frequencies, depend on the mesh. The four-phonon rates are sampled at random, so the lifetime and share of a mode that is scattered mostly that way can be far off.", "It would be 20% higher without four-phonon scattering, the same with one isotope of each element, and the same by relaxation times. Tunnelling between modes gives 43% of it, or 0.21 W/(m K), which is left out of the shares of the heat above. Our own correction for the longest sound waves, which phono3py's mesh samples poorly, gives 9% of the conductivity. In grains of 100 nm, whose walls scatter every phonon, it is 0.45 W/(m K), or 94% as much. That includes 0.21 W/(m K) of tunnelling, which was calculated again with the walls' scattering added to the modes' widths. Of the heat in those grains, tunnelling aside, half is carried below 33 cm⁻¹ and nine tenths below 128, and the lowest three branches carry 67%. With tunnelling, the conductivity within such a grain is 0.44 W/(m K) along a, 0.44 along b and 0.46 along c. Tunnelling isn't calculated again for the mean values without four-phonon scattering and with one isotope of each element, but is held at 0.21 W/(m K).", "By the fitted force constants, the lowest optical mode at Γ is 46 cm⁻¹, with 74% of its kinetic energy on Ba (43% on Ba2 and 31% on Ba1) and 18% on S (18% on S2); and the lowest mode of the waves that double the cell, at q = (1/2, 1/2, 0), is 36 cm⁻¹, with 44% of its kinetic energy on S (29% on S2 and 14% on S1), 41% on Ba (41% on Ba2) and 15% on Mn. Under 40 cm⁻¹ the fit can be off by tens of cm⁻¹, and can hide a weak instability. A mode can be low because its atoms are heavy, so these shares needn't show which atom is held most loosely.", "At 600 K its phonons are strongly damped. Heat then also shifts their frequencies, which is left out, and can change the value by a third or more.", "A separate calculation of its harmonic spectrum, by frozen waves, found no imaginary mode at its own wavevectors."]}, "run_times": {"this_property": ["Drawing of randomly displaced supercells: 2 s on 4 vCPUs (AMD EPYC).", "r²SCAN+rVV10 single point, 70 runs (spin-polarised): from 31 s (72 atoms, 9 k-points) to 4.0 min (90 atoms, 24 k-points) on 16 vCPUs, summing to 1.9 h.", "PBEsol+U single point, 8 runs (18 atoms, spin-polarised): from 12 s (16 k-points, light settings) to 32 s (3×3×3 k-mesh) on 4 vCPUs (Intel Xeon), summing to 2.5 min.", "PBEsol+U single point (18 atoms, 200 k-points, spin-polarised): 15 s on 16 vCPUs (AMD EPYC).", "PBEsol+U search for the lowest filling of the orbitals, 2 runs (18 atoms, 2×2×2 k-mesh, spin-polarised, light settings): 12 to 13 s each on 4 vCPUs (Intel Xeon).", "PBEsol+U relaxation, 2 runs (18 atoms, spin-polarised): 21 s (5×5×5 k-mesh, 2 steps) and 25 s (75 k-points, 5 steps) on 16 vCPUs (AMD EPYC).", "PBEsol+U single point with band energies, 2 runs (18 atoms, 200 k-points, spin-polarised): 40 s (bands at 7 k-points) and 44 s (bands at 61 k-points) on 16 vCPUs (AMD EPYC).", "phono3py and FourPhonon, phonon Boltzmann transport with three-phonon scattering and randomly sampled four-phonon processes, after a fit of force constants to given forces (18 atoms, 490 three-phonon q-points): 3.4 min on 16 vCPUs (AMD EPYC).", "Together these used 31 vCPU-hours."]}}